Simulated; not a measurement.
{"formula": "Hf2ZrSnN", "space_group": "Cmcm", "property": "orbital make-up of the electronic states", "method": {"name": "r²SCAN, with Löwdin's projections of the states", "program": "our DFT code", "known_error": "In our tests on 61 crystals, our DFT code and VASP agreed within 0.05 eV on a centre and 1 point on a share nine times in ten, but another choice of orbitals often changes a share by 10 to 60% of itself, and typically moves a centre by 0.1 eV, or by 0.3 for an early metal's d and 0.7 for a metal's p."}, "notes": ["Our DFT code projects the states on free atoms' orbitals, made orthogonal by Löwdin's method, and our own script averages over energy, so counts and shares are approximate.", "A shell's centre is the mean energy of the middle 80% of its filled states, over all its element's atoms, and its marks are the means around their 10% and 90% points. Its count includes its share of the bonds, so a formally empty shell has one too.", "What a shell has below the lowest energy that is counted, as in the 2s bands of N, O and F, is left out, so its count can be short.", "Energies are from the Fermi level, and states are counted down to −12 eV, or −17 for Sn 5s. A shell may have gaps between its marks, so its centre is a mean and needn't be a level. Weight in a distant band can pull a mark far out, and the centre too.", "Densities of states are of both spins, and are converged to about 5%, except beside narrow peaks and in dips. Those at the Fermi level are averaged over about 0.1 eV, so beside a steep edge they take in its tail.", "The rest of the states lies in shells that aren't named, such as most elements' outer s, or in no orbital, as between the atoms. Most metals' empty p shells aren't projected on, so their neighbours' counts and shares take in part of that weight.", "These states are calculated without spin–orbit coupling, which would split Hf 5d and Sn 5p."], "structure": {"cell": {"a": 3.406, "b": 11.595, "c": 9.009}, "sites": [["Hf", "8f", 0, 0.3764, 0.0391], ["Zr", "4c", 0, 0.0403, 0.25], ["Sn", "4c", 0, 0.7485, 0.25], ["N", "4a", 0, 0, 0]], "relaxed_in": "r²SCAN", "starting_structure": "a calculated one, made by putting other elements into a structure from the Materials Project or the Crystallography Open Database and relaxing it with the learned potential PET-OMat"}, "values": {"filled_shells": {"Hf 5d": {"electrons_per_atom": 2.9, "centre_eV": -2.55, "lower_mark_eV": -6.3, "upper_mark_eV": -0.5}, "Zr 4d": {"electrons_per_atom": 2.9, "centre_eV": -2.37, "lower_mark_eV": -6.1, "upper_mark_eV": -0.5}, "Sn 5s": {"electrons_per_atom": 1.3, "centre_eV": -8.51, "lower_mark_eV": -9.7, "upper_mark_eV": -5.2}, "Sn 5p": {"electrons_per_atom": 3.0, "centre_eV": -3.3, "lower_mark_eV": -5.6, "upper_mark_eV": -1.6}, "N 2p": {"electrons_per_atom": 4.0, "centre_eV": -5.4, "lower_mark_eV": -6.4, "upper_mark_eV": -3.8}}, "states_at_the_fermi_level_per_eV_per_atom": 0.46, "mean_states_per_eV_per_atom_in_ranges_from_the_fermi_level": {"−1.5 to 0 eV": 0.56, "−0.3 to 0 eV": 0.42, "0 to 0.3 eV": 0.51, "0 to 1.5 eV": 0.54}, "shares_at_the_fermi_level_percent": {"Hf 5d": 50, "Zr 4d": 31, "Sn 5p": 8, "N 2p": 2, "Sn 5s": 1, "the rest": 8}, "states_at_the_fermi_level_per_eV_per_atom_of_its_element": {"Hf 5d": 0.58, "Zr 4d": 0.71, "Sn 5s": 0.016, "Sn 5p": 0.18, "N 2p": 0.056}}, "ground_state": {"method": "r²SCAN", "program": "our DFT code", "energy_above_hull_meV_per_atom": 49, "magnetic_order": "none"}, "notes_on_the_results": {"notes": ["Within 1.5 eV of the Fermi level the density of states, per eV and atom and averaged over about 0.1 eV, is highest (0.84) at −1.30 eV. It stays above half of that from −1.63 to −0.28 eV, which reaches beyond those 1.5 eV. Within 1.5 eV of the Fermi level it is lowest (0.41) at +0.55 eV."]}, "run_times": {"this_property": ["Our DFT code, r²SCAN single point with density of states (10 atoms, 484 k-points, 3,200-point k-mesh for the density of states): 49 s on 16 vCPUs (AMD EPYC)."]}}